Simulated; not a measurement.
{"formula": "La2IrIn8", "space_group": "P4/mmm", "property": "Mössbauer parameters", "of": {"nucleus": "193Ir"}, "method": {"name": "r²SCAN", "program": "dft", "known_error": "In our tests its isomer shifts missed 7 measured ones by 0.12 mm/s on average, of a range of 2.5, but none was in an alloy."}, "notes": ["The parameters are for atoms at rest. They are calculated with harder PAW data than usual. Velocities are for the γ ray of 73 keV.", "The isomer shift is against Ir metal, from the density at the nucleus by a straight line that is fitted to the measured shifts of 7 sites. So few sites make the known error itself unsure, and five of them are complex ions, which we calculated in salts of our own choice. We have compared this nucleus's splitting with measurement in only one oxide, where they agreed.", "Spin–orbit coupling is left out, which can move the gradients at and beside Ir and In. In our tests it moved some heavy elements' by next to nothing, and Bi's in Bi₂Se₃ by over half."], "caution": "Some of these results are doubtful; see the notes after them.", "values": {"sites": {"Ir": {"isomer_shift_mm_per_s": -0.76, "quadrupole_splitting_mm_per_s": null}}}, "structure": {"cell": {"a": 4.727, "c": 12.422}, "sites": [["La", "2g", 0, 0, 0.3046], ["Ir", "1a", 0, 0, 0], ["In", "2e", 0, 0.5, 0.5], ["In", "2h", 0.5, 0.5, 0.305], ["In", "4i", 0, 0.5, 0.1181]], "relaxed_in": "r²SCAN", "starting_structure": "a measured one from the Crystallography Open Database"}, "ground_state": {"method": "r²SCAN", "program": "dft", "energy_above_hull_meV_per_atom": 2, "magnetic_order": "none"}, "notes_on_the_results": {"notes": ["At Ir the quadrupole splitting comes out as 0.28 mm/s in size. That isn't given as a value, since a coarser mesh of k-points changes it by 0.10 mm/s."]}, "run_times": {"this_property": ["r²SCAN single point with electric field gradients (11 atoms, 726 k-points, 800 eV cutoff): 61 s on 16 vCPUs (AMD EPYC).", "r²SCAN single point with electric field gradients (11 atoms, 324 k-points, 800 eV cutoff): 43 s on 4 vCPUs (AMD EPYC).", "Together these used 19 vCPU-minutes."]}}